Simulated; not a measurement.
{"formula": "Cu2CdSnSe3S", "space_group": "Cm", "property": "Pockels effect", "method": {"name": "r²SCAN perturbation theory for χ⁽²⁾, the Raman tensors, the Born charges and the vibrations at Γ, in a clamped cell at 0 K and at low optical frequency", "program": "The DFT code, with our own scripts for combining those by Veithen, Gonze and Ghosez's formula", "known_error": "The error of these figures isn't known, since our tests against measurement counted no such run."}, "notes": ["Copper's filled 3d levels lie too high in r²SCAN, which often makes the gap far too narrow, so the electrons' response may be several times too large.", "A direction in square brackets is a lattice vector's.", "Where a cation has a lone pair, as Pb, Bi and Sn can, r²SCAN can greatly overstate the polar distortion, as it did in PbTiO₃ and Sn₂P₂S₆.", "The remaining notes are on the crystal's structure and ground state.", "r²SCAN puts Cu's and Ag's filled d levels too high, so such a compound's gap is typically 0.6 to 1.1 eV too narrow, and can close."], "caution": "Some of these results are doubtful; see the notes after them.", "values": {"largest_r_pm_per_V": null, "largest_n3r_pm_per_V": null, "largest_n3r_over_the_permittivity_along_the_field_pm_per_V": null}, "structure": {"cell": {"a": 8.172, "b": 8.185, "c": 6.962, "beta": 125.59}, "sites": [["Cu", "4b", 0, 0.2357, 0], ["Cd", "2a", 0.4854, 0, 0.4789], ["Sn", "2a", 0.9977, 0, 0.4849], ["Se", "2a", 0.6104, 0, 0.2018], ["Se", "4b", 0.1355, 0.2452, 0.7686], ["S", "2a", 0.0995, 0, 0.2129]], "relaxed_in": "r²SCAN", "starting_structure": "a calculated one from the Open Quantum Materials Database"}, "ground_state": {"method": "r²SCAN", "program": "dft", "energy_above_hull_meV_per_atom": 13, "magnetic_order": "none"}, "notes_on_the_results": {"notes": ["This run failed a check, so its figures are only in these notes, as calculated, and aren't given as values. In r²SCAN the gap is only 0.07 eV, under our limit of 0.3 eV, below which a response of third order may be far off. In r²SCAN the least direct gap is only 0.07 eV, under our limit of 0.7 eV, below which a response of third order depends strongly on the gap, and may not be converged. In r²SCAN the gap is only 0.07 eV, under our limit of 0.1 eV, below which the response to a field may not be converged.", "The electrons' response keeps r²SCAN's own gap, which is about 0.1 eV on its k-mesh, though a mesh can miss the band edges. The cell is clamped, as above its acoustic resonances, so the part that a piezoelectric strain adds is left out.", "r in pm/V, with its electrons' and its ions' parts in brackets, and x along a, y along b and z normal to both: r₁₃ = +246 (+239, +6.47), r₃₃ = +228 (+226, +2.18), r₅₁ = +227 (+223, +4.33), r₁₁ = −123 (−123, −0.71), r₂₃ = +54.0 (+52.1, +1.88), r₄₂ = +45.7 (+46.2, −0.46), and the other independent entries are smaller.", "The largest coefficient for any polarisation of the light and direction of the field is 345 pm/V, for light polarised at θ = 57° from z and φ = 180° from x, and a field at θ = 55° from z and φ = 180° from x. The clamped permittivity along that field is 17.6.", "Of that coefficient, taken as positive, the electrons give +339 pm/V and the ions +6.35. The ions' largest parts come from the vibrations at 166 cm⁻¹ (+4.46 pm/V, with its kinetic energy 59% on Se and 33% on Cu), 309 cm⁻¹ (−2.57 pm/V, with 84% on S and 15% on Sn) and 193 cm⁻¹ (+2.49 pm/V, with 83% on Se and 12% on Sn).", "The electrons' refractive index n at low frequency is 3.702 for light polarised along b; 3.769 at θ = 75° from z and φ = 180° from x; 3.967 at θ = 15° from z and φ = 0° from x (x lies along a, and z is normal to a and b). A field E changes the refractive index n by −n³rE/2.", "The product n³r reaches 20955 pm/V, for light polarised along [101] and a field along [101]. There n is 3.940 and r is 343 pm/V, of which the electrons give +337 pm/V and the ions +5.67. The ions' largest parts come from the vibrations at 166 cm⁻¹ (+2.96 pm/V, with its kinetic energy 59% on Se and 33% on Cu) and 126 cm⁻¹ (+2.14 pm/V, with 78% on Cu).", "The ratio of n³r to the clamped permittivity along the field reaches 1148 pm/V, for about the same light and field as n³r. That permittivity is 18.3.", "Spin–orbit coupling, which this response leaves out, closes the crystal's calculated gap, and if it closes the real one these values don't hold."]}, "run_times": {"this_property": ["r²SCAN DFPT Raman tensors and χ⁽²⁾ with their ground state (8 atoms, 4×4×4 k-mesh, 567-point k-mesh for the density and further k-points of its own for the field's response): 35 min on 16 vCPUs (AMD EPYC).", "r²SCAN DFPT Γ-point phonons, permittivity and Born charges with their ground state (8 atoms, 200 k-points, 7×7×7 k-mesh for the density and further k-points of its own for the field's response): 2.7 min on 16 vCPUs (AMD EPYC).", "Together these used 10 vCPU-hours."]}}